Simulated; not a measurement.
{"formula": "Hf8Rh2O", "space_group": "C2/m", "property": "optical response and colour of a metal", "method": {"name": "r²SCAN", "program": "dft", "known_error": "In our tests on 21 metals, its reflectance near 633 nm missed the measured one by 4 percentage points in the median, but by 19 to 28 in copper, TiN and AuAl₂, and in an earlier test by 38 in VN."}, "notes": ["The spectrum is that of independent particles, without local fields or spin–orbit coupling. The free electrons' damping isn't calculated, but taken as 0.1 eV. The transitions between bands are smeared by 0.1 eV, and their lifetimes, which would smooth peaks and dips, are left out.", "A reflectance is a flat surface's at normal incidence, and the colour is that of its mirror reflection in daylight. They and ε are means over polarisations. The film is free-standing and has that mean ε, and the sunlight is AM1.5G. The sphere is far smaller than the wavelength, and a value for a range is a mean over photon energy.", "The lowest plasmon is taken as the first energy at which ε₁ rises through zero with an ε₂ under 2, or under 5 if that zero is sharp. The strongest peak of energy loss can lie far higher. Over 8 eV ε₁ often grazes zero, so the plasmon can be many eV wide, and another zero could have counted. Its energy hasn't been tested against measurement."], "values": {"unscreened_plasma_energy_of_free_electrons_eV": 2.79, "least_unscreened_plasma_energy_over_polarisations_eV": 1.79, "polarisation_of_plasmon_and_onset": "in the direction in which the crystal conducts best", "lowest_plasmon_eV": 15.95, "interband_onset_eV": null, "reflectance_percent": {"450 nm": 49, "550 nm": 54, "633 nm": 55, "650 nm": 56}, "permittivity_at_633_nm": {"ε1": 0.34, "ε2": 22}, "interband_ε2": {"0.5 eV": 74, "0.75 eV": 53, "1 eV": 41, "1.25 eV": 29, "1.5 eV": 25, "2 eV": 22, "3 eV": 15, "5 eV": 8.6}, "colour_CIELAB": {"L*": 78, "a*": 0, "b*": 4, "C*": 4}, "sunlight_absorbed_by_an_opaque_piece_percent": 42, "daylight_through_a_10_nm_film_percent": 22, "width_of_hyperbolic_range_eV": 0.0, "absorption_of_a_small_sphere_in_water_um2_per_um3": {"400 to 700 nm": 14, "700 to 1350 nm": 4.9}, "mean_interband_ε2_from_800_to_2500_nm": 42}, "structure": {"cell": {"a": 16.258, "b": 3.273, "c": 7.856, "beta": 98.63}, "sites": [["Hf", "4i", 0.0897, 0, 0.5382], ["Hf", "4i", 0.1455, 0, 0.0027], ["Hf", "4i", 0.2963, 0, 0.6578], ["Hf", "4i", 0.483, 0, 0.7942], ["Rh", "4i", 0.3149, 0, 0.2328], ["O", "2a", 0, 0, 0]], "relaxed_in": "r²SCAN", "starting_structure": "a calculated one from the Alexandria database"}, "ground_state": {"method": "r²SCAN", "program": "dft", "energy_above_hull_meV_per_atom": 51, "magnetic_order": "none"}, "notes_on_the_results": {"notes": ["The free electrons' plasma energy is 2.79 eV (3.6 along b, 2.6 along c and 1.8 perpendicular to the bc plane). The plasmon is given for light polarised in the direction in which the crystal conducts best. That polarisation's ε₁ first rises through zero at 1.48 eV, but with an ε₂ of 23 that is too damped to count as a plasmon. The lowest zero that is sharp, or has little loss, is the plasmon at 15.95 eV.", "For light polarised in the direction in which the crystal conducts best, the ε₂ of the transitions between bands is already over 1 at 0.3 eV, the lowest energy that is looked at, so no onset is given. A clear window, in which it stays under 1 just above the plasmon, is looked for only where the plasmon lies under 5 eV.", "At 633 nm, by axis, ε is −2.3 + 21i nearly perpendicular to the ab plane, −1.2 + 24i along b and 4.6 + 22i at 3° from a. Depending on the polarisation, the reflectance runs from 53 to 57%, a contrast of 5 points by the unrounded values.", "The absorption of a small sphere of it in water has no strong, clear peak between 0.5 and 5 eV, but rises to 60 μm² per μm³ by 5 eV. The sphere's plasmon needs ε₁ near −3.5 and a small ε₂.", "From 0.3 eV, the lowest energy that is looked at, to 3.64 eV, ε₁ is negative for one polarisation and positive for another, and that is the widest of several such stretches. But to count as hyperbolic it has to be larger in size than ε₂ in both, and no such range is 0.05 eV wide. Within that stretch it comes nearest at 0.52 eV, where ε is −38 + 82i along b and 23 + 50i along a."]}, "run_times": {"this_property": ["r²SCAN single point with independent-particle optics (11 atoms, 360 k-points, 180-point k-mesh for the optics, 237 bands, k·p interpolation between the k-points): 2.6 min on 16 vCPUs (Intel Xeon)."]}}